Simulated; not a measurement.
{"subject": "Diffusion of one In adatom on Pt(111)", "series": ["Adatoms on Pt(111), in which the adatom changes", "In adatoms on metals' close-packed faces, in which the substrate's metal changes"], "substrate": "The cell has Pt₆₄ and one adatom, in 11.10 × 11.10 Å at 60°, and is 22.3 Å high. It was cut from the fcc crystal (a = 3.926 Å in r²SCAN+rVV10), with close-packed rows along x, and its lowest 32 atoms are held. The clean slab was relaxed in each semilocal method, also from one random shake, which found nothing lower by over 0.02 eV. No other reconstruction was tried, whatever the real face does.", "method": {"r²SCAN+rVV10": "Plane-wave PAW in the DFT code, with a cutoff of 570 eV (the middle of a smooth one), 3 × 3 k-points centred on Γ, Gaussian smearing of 0.15 eV extrapolated to zero, and a dipole correction. Sites and saddles were run without spin, unless a test of each found a lower magnetic state. Each site and saddle is converged to 0.03 eV/Å on DFT's own forces, and each saddle's DFT curvature along its path is negative or nearly zero, unless a doubt says otherwise. Forces had an SCF tolerance of 1e-6 eV an atom, which is looser than the default. Each energy had the default, and the program's search for lower electronic states.", "PBEsol": "Converged in the same way at its own lattice constant (-0.2%), with a cutoff of 420 eV. Its points began at r²SCAN+rVV10's, and it had no search of its own for other sites or paths.", "RPBE": "Converged in the same way at its own lattice constant (+1.7%), with a cutoff of 420 eV. Its points began at r²SCAN+rVV10's, and it had no search of its own for other sites or paths.", "search": "The learned potential PET-MAD-S v1.6.0, corrected to this case's 12 r²SCAN+rVV10 points, proposed the structures. From 6 unlike places it found 2 sites and traced 1 path between sites, and 4 exchanges with one surface atom, of which DFT followed the lowest if it came within about 0.6 eV of the hops. Every energy here is DFT's, but which sites a saddle joins, and the stability of each point in other directions, rest on that corrected potential. An exchange that DFT didn't follow can still end far below the adatom's lowest site.", "left_out": "The energies have no zero-point or thermal part, and no spin–orbit coupling. The cell is neutral, and the surface has no defects but those named."}, "known_errors": ["Against 87 measured barriers on flat faces, mostly of metals, r²SCAN+rVV10's median error is 26% (0.08 eV), more often too high than too low, which misses our mark of 20%. Between cases that share an adatom or a substrate and differ by over 0.1 eV, it has the right order in 169 of 186 pairs, with a mean error of 47% of the mean difference. The measurements have errors too, and those of different laboratories sometimes differ severalfold. On the 67 that all three have, the median errors are 25% in r²SCAN+rVV10, 26% in PBEsol and 19% in RPBE.", "Against 26 measured adsorption energies of metal atoms, nearly all on metals, r²SCAN+rVV10's median error is 26% (0.53 eV; always guessing the measured median gives 15%), and it binds too strongly in 21. That misses our mark of 10%.", "A harder search from other starts, begun on another potential, was made for 24 random cases of this sort. It changed none of 31 barriers by over 0.03 eV, and 2 more had a value in only one of the searches. Rearranged structures are only met by chance, and it met one over 0.1 eV below the usual search's lowest in 1 of those cases. In one its lowest site was 1.6 eV (20%) higher.", "In 15 random cases on flat metals, two more layers with a finer k-mesh and more vacuum changed barriers by a mean of 0.01 eV (2% of their mean size) and at most 0.03 eV, and adsorption energies by a mean of 0.04 eV (1% or less of their mean size) and at most 0.14 eV. In 1 case the larger cell gave no barrier. In one more the two cells' lowest sites were unlike structures, 2.8 eV apart.", "In 11 random cases on flat metals, a wider cell changed barriers by a mean of 0.01 eV (3% of their mean size) and at most 0.07 eV, and adsorption energies by a mean of 0.04 eV (1% of their mean size) and at most 0.11 eV. In one more the two cells' lowest sites were unlike structures, 1.1 eV apart."], "meanings": "An adsorption energy is from the clean slab and the free atom, and is negative where the atom binds. A barrier for hopping is the highest saddle on the lowest route that was found from the adatom's lowest site to a copy of it, less that site's energy. A structure counts as rearranged, and not as a site, if an atom of the slab has left its place, or if the adatom lies over 2 Å below where it would touch the slab from above (by covalent radii).", "doubts": ["Some of these results are doubtful; see the notes after them."], "energies_eV": {"barrier for hopping, in the easiest direction": {"r²SCAN+rVV10": 0.107, "PBEsol": 0.103, "RPBE": 0.072}, "adsorption energy": {"r²SCAN+rVV10": -4.174, "PBEsol": -4.049, "RPBE": -3.261}}, "agreement_between_methods": ["The barrier for hopping spans 0.035 eV among these 3 methods, or 37% of their mean size.", "The adsorption energy spans 0.913 eV among these 3 methods, or 24% of their mean size.", "They agree on the sign of each energy that more than one of them gives."], "rates_per_second": {"about": "At 25, 100, 250 and 400 °C, for crossing one copy of that saddle from the site that its barrier counts from, by transition-state theory with no tunnelling or recrossing. Every method takes r²SCAN+rVV10's prefactors, which treat the adatom alone, on a held slab, as a quantum harmonic oscillator. The prefactors haven't been checked against measurements, and an error of 0.1 eV in a barrier changes a rate 49-fold at 25 °C and 5.6-fold at 400 °C.", "hopping, in the easiest direction": {"prefactor": "1.4e12, 1.4e12, 1.4e12, 1.4e12 (from vibrations of 1.8, 1.8 and 3.8 THz at the site, and 2.3 and 3.8 THz across the saddle)", "note": "The barrier is under 3 kT from 25 °C in RPBE, and from 250 °C in r²SCAN+rVV10 and PBEsol. The motion is then no longer by separate hops, and the rate is only a scale.", "r²SCAN+rVV10": "2.2e10, 5.1e10, 1.3e11, 2.2e11", "PBEsol": "2.6e10, 5.7e10, 1.4e11, 2.4e11", "RPBE": "8.6e10, 1.5e11, 2.9e11, 4.1e11", "fastest_over_slowest": "3.9, 3, 2.2, 1.8"}}, "routes_in_r²SCAN+rVV10": {"barrier for hopping, in the easiest direction": "Routes of this height span the whole plane. On the corrected potential one of them has 2 moves, of 1.6 and 1.6 Å, and advances by (1.4, -2.4) Å."}, "sites_and_saddles_in_r²SCAN+rVV10": {"lowest site": {"place": "an hcp hollow (above an atom of the second layer)", "nearest_neighbours_A": "3 Pt at 2.72", "height_over_the_clean_slab's_outermost_atom_A": 2.22, "most_displaced_atom_of_the_slab": "Pt, by 0.06 Å", "adatom's_Bader_charge_e": 0.66, "adatom's_Hirshfeld_moment_muB": 0.0, "change_in_the_work_function_eV": -0.55, "atoms_around_the_adatom_A": "In 0.00 0.00 0.00; Pt 0.00 -1.64 -2.17; Pt -1.42 0.82 -2.17; Pt 1.42 0.82 -2.17; Pt -2.79 -1.61 -2.22; Pt 0.00 3.22 -2.22; Pt 2.79 -1.61 -2.22"}, "saddle of the hop": {"energy_over_the_lowest_site_eV": 0.107, "place": "a bridge", "nearest_neighbours_A": "2 Pt at 2.67", "height_over_the_clean_slab's_outermost_atom_A": 2.27, "most_displaced_atom_of_the_slab": "Pt, by 0.06 Å", "adatom's_Bader_charge_e": 0.65, "adatom's_Hirshfeld_moment_muB": 0.0, "change_in_the_work_function_eV": -0.56, "adatom's_rough_share_of_the_motion_along_the_path": 0.94, "atoms_around_the_adatom_A": "In 0.00 0.00 0.00; Pt 0.71 1.25 -2.25; Pt -0.73 -1.24 -2.25; Pt 2.06 -1.19 -2.22; Pt -2.10 1.21 -2.23; Pt 3.48 1.21 -2.27; Pt 0.69 -3.62 -2.27; Pt -3.49 -1.20 -2.28; Pt -0.71 3.62 -2.28"}, "other site 1": {"energy_over_the_lowest_site_eV": 0.009, "place": "an fcc hollow (above no atom of the second layer)", "nearest_neighbours_A": "3 Pt at 2.72", "height_over_the_clean_slab's_outermost_atom_A": 2.24, "most_displaced_atom_of_the_slab": "Pt, by 0.06 Å", "adatom's_Bader_charge_e": 0.66, "adatom's_Hirshfeld_moment_muB": 0.0, "change_in_the_work_function_eV": -0.55, "atoms_around_the_adatom_A": "In 0.00 0.00 0.00; Pt -1.41 -0.82 -2.18; Pt 0.00 1.63 -2.18; Pt 1.41 -0.81 -2.18; Pt -2.79 1.61 -2.23; Pt 0.00 -3.22 -2.23; Pt 2.79 1.61 -2.23"}}, "clean_surface": {"work_function_eV": {"r²SCAN+rVV10": 5.83, "PBEsol": 5.81, "RPBE": 5.55}, "top_layer's_d_band_centre_from_the_Fermi_level_eV": {"r²SCAN+rVV10": {"Pt": -2.36}}}, "free_atom": {"moment_muB": {"r²SCAN+rVV10": 1.0, "PBEsol": 1.0, "RPBE": 1.0}}, "notes_on_the_results": {"doubts": ["For the lowest site, saddle of the hop, other site 1 and clean slab, the program warned in r²SCAN+rVV10 that it couldn't rule out a lower magnetic state."]}, "run_times": ["r²SCAN+rVV10 relaxation of a bulk metal in the DFT code (1 atoms): 10 s on 8 vCPUs (AMD EPYC).", "r²SCAN+rVV10 relaxation of a clean slab (64 atoms): 1,161 s on 16 vCPUs (AMD EPYC).", "search for sites and paths on the learned potential PET-MAD-S v1.6.0 (65 atoms): 178 s on 8 vCPUs (AMD EPYC).", "r²SCAN+rVV10 single points that steer the search in the DFT code, 2 runs (65 atoms): 17 to 26 s each on one H100.", "search for sites and paths on the learned potential PET-MAD-S v1.6.0, corrected to the DFT points so far, 2 runs (65 atoms): 105 to 266 s each on 8 vCPUs (AMD EPYC, Intel Xeon).", "r²SCAN+rVV10 points that settle a minimum, and its search for lower states, in the DFT code, 2 runs (65 atoms): 75 to 81 s each on one H100.", "r²SCAN+rVV10 points that settle a saddle, and its search for lower states, in the DFT code (65 atoms): 99 s on one H100.", "r²SCAN+rVV10 single point of a clean slab, with the search for lower states, in the DFT code (64 atoms): 1,027 s on 16 vCPUs (AMD EPYC).", "r²SCAN+rVV10 states of a free atom in the DFT code (1 atoms): 224 s on 8 vCPUs (AMD EPYC).", "r²SCAN+rVV10 single points for the adatom's vibrations in the DFT code, 2 runs (65 atoms): 25 to 29 s each on one H100.", "PBEsol relaxation of a bulk metal in the DFT code (1 atoms): 7 s on 8 vCPUs (AMD EPYC).", "PBEsol relaxation of a clean slab, 2 runs (64 atoms): 21 to 217 s each on 16 vCPUs (AMD EPYC).", "PBEsol single point of a clean slab, with the search for lower states, in the DFT code (64 atoms): 193 s on 16 vCPUs (AMD EPYC).", "PBEsol states of a free atom in the DFT code (1 atoms): 49 s on 8 vCPUs (AMD EPYC).", "PBEsol points that settle a minimum, and its search for lower states, in the DFT code, 2 runs (65 atoms): 26 to 39 s each on one H100.", "PBEsol points that settle a saddle, and its search for lower states, in the DFT code (65 atoms): 32 s on one H100.", "RPBE relaxation of a bulk metal in the DFT code (1 atoms): 8 s on 8 vCPUs (AMD EPYC).", "RPBE relaxation of a clean slab, 2 runs (64 atoms): 15 to 217 s each on 16 vCPUs (AMD EPYC).", "RPBE single point of a clean slab, with the search for lower states, in the DFT code (64 atoms): 237 s on 16 vCPUs (AMD EPYC).", "RPBE states of a free atom in the DFT code (1 atoms): 86 s on 8 vCPUs (AMD EPYC).", "RPBE points that settle a minimum, and its search for lower states, in the DFT code, 2 runs (65 atoms): 30 to 35 s each on one H100.", "RPBE points that settle a saddle, and its search for lower states, in the DFT code (65 atoms): 38 s on one H100."]}